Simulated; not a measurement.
{"series": "Al(CH3CH(CH2)CH3)I2* → AlI2* + CH3CH(CH2)CH3* (CH3CH(CH2)CH3 is isobutyl, C4H9), on the clean faces of conductors", "what_changes": "the face", "about": "These values are gathered from the members' own records, and the series may have further members that aren't given here. A pair of members is compared in the methods that have both. The methods disagree on it if two put it in opposite orders, each by more than any stated margin, and it's otherwise too close to tell if one is within that margin. Signs are counted likewise. A percentage is null where the mean size is within the margin. Agreement between methods doesn't show that they're right.", "quantities": [{"quantity": "the reaction's energy, in eV", "methods_and_checks": ["Plane-wave PAW DFT. rev-vdW-DF2 made the structures and vibrations, from starts that learned potentials proposed, and r²SCAN+rVV10, optB88-vdW and RPBE are single points on those structures. optB88-vdW is close kin to rev-vdW-DF2, so their agreement shows little, and RPBE has no dispersion, so it binds large fragments too weakly. A star marks what is adsorbed. Each fragment is alone in its cell on a clean face, where a film that grows is crowded and rough. Energies are electronic, with no zero-point energy unless they say so. Against 9 binding energies of H, O and small molecules on Ru, Rh and Ir, derived from measurements, the mean absolute error was 0.33 eV (29% of the mean size) in rev-vdW-DF2, 0.49 (43%) in r²SCAN+rVV10, 0.33 (29%) in optB88-vdW and 0.29 (25%) in RPBE. In rev-vdW-DF2, all of them were too strong. RPBE's error is mostly that of NH₃ and two alkanes, which it binds too weakly or not at all. In rev-vdW-DF2, 7 differences between them of over 0.2 eV (0.61 on average) were 25% off, and 100% had the right sign. So rev-vdW-DF2 missed our pass mark (0.2 eV and 25%, with differences under 50% off and 85% right in sign). Trends between faces are barely tested. No measured case had a halogen, a precursor or a large ligand, or was on Mo or a compound. In all 26 whole reactions that were checked against tabulated enthalpies (of metal halides, carbonyls and RuO₄), all four methods put the way from the gaseous precursor to the film too far uphill, by a mean 1.6 to 1.9 eV a molecule (47% to 57% of the mean size). Their spread doesn't show this error, and how it's shared among the steps is unknown."], "members": [{"member": "Al₃Sc(111)", "rev-vdW-DF2": 0.51, "r²SCAN+rVV10": 0.5, "optB88-vdW": 0.55, "RPBE": 0.56}, {"member": "Al₃Ta(110)", "rev-vdW-DF2": 0.46, "r²SCAN+rVV10": 0.52, "optB88-vdW": 0.47, "RPBE": 0.19}, {"member": "Al₃Ti(110)", "rev-vdW-DF2": 0.23, "r²SCAN+rVV10": 0.26, "optB88-vdW": 0.25, "RPBE": 0.0}, {"member": "γ-TiAl(110)", "rev-vdW-DF2": 0.12, "r²SCAN+rVV10": 0.15, "optB88-vdW": 0.14, "RPBE": -0.02}, {"member": "η₂-CuAl(001)", "rev-vdW-DF2": 0.16, "r²SCAN+rVV10": 0.23, "optB88-vdW": 0.19, "RPBE": 0.18}, {"member": "θ-CuAl₂(001)", "rev-vdW-DF2": 0.17, "r²SCAN+rVV10": 0.17, "optB88-vdW": 0.15, "RPBE": 0.08}, {"member": "θ-CuAl₂(101)", "rev-vdW-DF2": 0.34, "r²SCAN+rVV10": 0.32, "optB88-vdW": 0.34, "RPBE": 0.12}], "agreement": {"margin": 0.05, "all methods but RPBE": {"on_each_member's_sign": {"agree": 7, "disagree": 0}, "on_each_pair's_order": {"agree": 16, "disagree": 0, "too_close_to_tell": 5}}, "all methods": {"on_each_member's_sign": {"agree": 5, "disagree": 0, "too_close_to_tell": 2}, "on_each_pair's_order": {"agree": 11, "disagree": 3, "too_close_to_tell": 7}}, "r²SCAN+rVV10 against rev-vdW-DF2": {"on_each_member's_sign": {"agree": 7, "disagree": 0}, "on_each_pair's_order": {"agree": 16, "disagree": 0, "too_close_to_tell": 5}, "mean_difference": 0.0229, "mean_absolute_difference_as_percent_of_the_mean_size": 11.1, "mean_absolute_difference_in_changes_between_members_as_percent_of_their_mean_size": 22.7}, "optB88-vdW against rev-vdW-DF2": {"on_each_member's_sign": {"agree": 7, "disagree": 0}, "on_each_pair's_order": {"agree": 17, "disagree": 0, "too_close_to_tell": 4}, "mean_difference": 0.0143, "mean_absolute_difference_as_percent_of_the_mean_size": 7.0, "mean_absolute_difference_in_changes_between_members_as_percent_of_their_mean_size": 12.9}, "RPBE against rev-vdW-DF2": {"on_each_member's_sign": {"agree": 5, "disagree": 0, "too_close_to_tell": 2}, "on_each_pair's_order": {"agree": 11, "disagree": 3, "too_close_to_tell": 7}, "mean_difference": -0.126, "mean_absolute_difference_as_percent_of_the_mean_size": 51.3, "mean_absolute_difference_in_changes_between_members_as_percent_of_their_mean_size": 82.0}}}, {"quantity": "the barrier, as the rise from the reactants to the highest of them, the top and the products, in eV", "methods_and_checks": ["Plane-wave PAW DFT. rev-vdW-DF2 made the structures and vibrations, from starts that learned potentials proposed, and r²SCAN+rVV10, optB88-vdW and RPBE are single points on those structures. optB88-vdW is close kin to rev-vdW-DF2, so their agreement shows little, and RPBE has no dispersion, so it binds large fragments too weakly. A star marks what is adsorbed. Each fragment is alone in its cell on a clean face, where a film that grows is crowded and rough. Energies are electronic, with no zero-point energy unless they say so. Against 15 barriers of small molecules on Ru, Rh, Ir and NiAl, derived from measurements (three are those of functionals that match molecular beams, one of them RPBE), the mean absolute error was 0.41 eV (46% of the mean size) in rev-vdW-DF2, 0.50 (55%) in r²SCAN+rVV10, 0.35 (39%) in optB88-vdW and 0.16 (18%) in RPBE. On average rev-vdW-DF2 put the 7 from the gas 0.56 eV (77%) too low, the 5 splittings on the surface 0.29 eV (31%) too low and the 3 recombinations 0.28 eV (22%) too high. In rev-vdW-DF2, 29 differences between them of over 0.2 eV (0.87 on average) were 58% off, and 86% had the right sign. So rev-vdW-DF2 missed our pass mark (0.2 eV and 25%, with differences under 50% off and 85% right in sign). RPBE met it. Trends between faces are barely tested. No measured case had a halogen, a precursor or a large ligand, or was on Mo or a silicide. In all 26 whole reactions that were checked against tabulated enthalpies (of metal halides, carbonyls and RuO₄), all four methods put the way from the gaseous precursor to the film too far uphill, by a mean 1.6 to 1.9 eV a molecule (47% to 57% of the mean size). Their spread doesn't show this error, and how it's shared among the steps is unknown."], "members": [{"member": "Al₃Sc(111)", "rev-vdW-DF2": 1.19, "r²SCAN+rVV10": 1.22, "optB88-vdW": 1.16, "RPBE": 1.18}, {"member": "Al₃Ta(110)", "note": "In DFT a rough band between a minimum of the reactants and one of the products showed no saddle above both, so the top is the highest minimum on it.", "rev-vdW-DF2": 0.46, "r²SCAN+rVV10": 0.52, "optB88-vdW": 0.47, "RPBE": 0.26}, {"member": "Al₃Ti(110)", "rev-vdW-DF2": 0.41, "r²SCAN+rVV10": 0.39, "optB88-vdW": 0.45, "RPBE": 0.45}, {"member": "γ-TiAl(110)", "note": "On the lowest proposed path DFT couldn't converge this step's saddle, so the barrier is only an estimate, which may be too high or too low.", "rev-vdW-DF2": 0.25, "r²SCAN+rVV10": 0.24, "optB88-vdW": 0.27, "RPBE": 0.34}, {"member": "η₂-CuAl(001)", "rev-vdW-DF2": 0.6, "r²SCAN+rVV10": 0.63, "optB88-vdW": 0.6, "RPBE": 0.62}, {"member": "θ-CuAl₂(001)", "rev-vdW-DF2": 0.83, "r²SCAN+rVV10": 0.71, "optB88-vdW": 0.96, "RPBE": 1.01}, {"member": "θ-CuAl₂(101)", "rev-vdW-DF2": 0.72, "r²SCAN+rVV10": 0.75, "optB88-vdW": 0.71, "RPBE": 0.86}], "agreement": {"margin": 0.05, "all methods but RPBE": {"on_each_member's_sign": {"agree": 7, "disagree": 0}, "on_each_pair's_order": {"agree": 19, "disagree": 0, "too_close_to_tell": 2}}, "all methods": {"on_each_member's_sign": {"agree": 7, "disagree": 0}, "on_each_pair's_order": {"agree": 18, "disagree": 2, "too_close_to_tell": 1}}, "r²SCAN+rVV10 against rev-vdW-DF2": {"on_each_member's_sign": {"agree": 7, "disagree": 0}, "on_each_pair's_order": {"agree": 19, "disagree": 0, "too_close_to_tell": 2}, "mean_difference": 0.0, "mean_absolute_difference_as_percent_of_the_mean_size": 6.7, "mean_absolute_difference_in_changes_between_members_as_percent_of_their_mean_size": 17.3}, "optB88-vdW against rev-vdW-DF2": {"on_each_member's_sign": {"agree": 7, "disagree": 0}, "on_each_pair's_order": {"agree": 20, "disagree": 0, "too_close_to_tell": 1}, "mean_difference": 0.0229, "mean_absolute_difference_as_percent_of_the_mean_size": 5.4, "mean_absolute_difference_in_changes_between_members_as_percent_of_their_mean_size": 15.3}, "RPBE against rev-vdW-DF2": {"on_each_member's_sign": {"agree": 7, "disagree": 0}, "on_each_pair's_order": {"agree": 19, "disagree": 1, "too_close_to_tell": 1}, "mean_difference": 0.0371, "mean_absolute_difference_as_percent_of_the_mean_size": 15.2, "mean_absolute_difference_in_changes_between_members_as_percent_of_their_mean_size": 38.5}}}]}